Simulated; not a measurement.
{"formula": "LaRu4Sb12", "space_group": "Im-3", "property": "the elastic constants, and the bulk, shear and Young's moduli", "method": {"name": "small strains, starting from the crystal as relaxed in PBE+D3", "program": "our DFT code", "run_in": "PBE+D3", "as_run": ["Our DFT code strained the relaxed crystal, in PBE+D3."], "in_general": "The cell is strained slightly along each independent direction, its atoms are relaxed, and the elastic constants are read from the stresses, in the ground state's own method and magnetic order. The moduli are Hill's means for a dense polycrystal at 0 K. They say how a perfect crystal gives at first, and nothing of when it yields or breaks. Our DFT code, VASP or ABINIT gives the forces and stresses, and our own scripts fit the constants to them. Outside our DFT code they also relax the atoms, and they correct VASP's stress for its cutoff."}, "notes": ["Our DFT code strained the relaxed crystal, in PBE+D3."], "values": {"bulk_modulus_in_GPa": 106, "shear_modulus_in_GPa": 53, "Young's_modulus_in_GPa": 136}, "structure": {"cell": {"a": 9.278}, "sites": [["La", "2a", 0, 0, 0], ["Ru", "8c", 0.25, 0.25, 0.25], ["Sb", "24g", 0, 0.1581, 0.3414]], "relaxed_in": "PBE+D3", "starting_structure": "a calculated one from the Materials Project"}, "notes_on_the_results": {"notes": ["Elastic constants in GPa (atoms relaxed under strains of about 2%): C₁₁ = 209, C₁₂ = 53.9, C₄₄ = 40.8.", "A polycrystal, by Hill's mean: bulk modulus 106 GPa, shear modulus 52.9 GPa, Young's modulus 136 GPa, Poisson's ratio 0.29."]}, "run_times": {"this_calculation": ["Our DFT code, PBE+D3 relaxation in a fixed cell for the elastic constants, 2 runs (17 atoms, 9×9×9 k-mesh, 5 steps): 3.9 to 5.8 min each on 16 vCPUs."]}}